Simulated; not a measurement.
{"formula": "TlSrFe2Br8", "space_group": "P1", "property": "effective masses", "method": {"name": "r²SCAN+U+rVV10 without spin–orbit coupling or phonons, as the bare bands' conductivity masses, averaged over each edge's carriers at 300 K", "program": "The DFT code and BoltzTraP2 26.3.1"}, "notes": ["A carrier's mass is the harmonic mean over directions.", "The distance to the next band is the least at one k-point, among the states within 0.1 eV of the edge.", "Spin–orbit coupling on its heavy atoms can change the masses markedly.", "The moments are held in their order, which a real crystal may have lost at 300 K. Another order, even of nearly the same energy, can halve or double a heavy mass.", "Values are capped at 50 mₑ. A heavier mass is only rough, and the interpolation's noise can make it far too light.", "These masses can depend strongly on the U, and with the same U two codes differed by a quarter in one of our tests. Real carriers in such a crystal may hop as small polarons, which are left out.", "The remaining notes are on the crystal's structure and ground state.", "In our tests on five chlorides and bromides, the gap in r²SCAN with a U was up to 1.5 eV too narrow.", "r²SCAN+U+rVV10 can choose the wrong magnetic order, or give one to a crystal that really has none.", "With a U, an order of the d orbitals can distort a crystal far more than it really does."], "caution": "Some of these results are doubtful; see the notes after them.", "structure": {"cell": {"a": 6.628, "b": 6.787, "c": 10.048, "alpha": 89.99, "beta": 89.09, "gamma": 63.16}, "sites": [["Tl", "1a", 0, 0, 0], ["Sr", "1a", 0.8641, 0.1121, 0.4337], ["Fe", "1a", 0.1588, 0.4681, 0.7086], ["Fe", "1a", 0.5956, 0.7378, 0.1709], ["Br", "1a", 0.1703, 0.8035, 0.6543], ["Br", "1a", 0.1738, 0.4388, 0.9384], ["Br", "1a", 0.2658, 0.0622, 0.2714], ["Br", "1a", 0.4652, 0.152, 0.6158], ["Br", "1a", 0.5472, 0.8297, 0.939], ["Br", "1a", 0.5907, 0.3813, 0.2083], ["Br", "1a", 0.8168, 0.4847, 0.629], ["Br", "1a", 0.9416, 0.7084, 0.276]], "relaxed_in": "r²SCAN+U+rVV10 (U = 2.5 eV on Fe)", "starting_structure": "a calculated one from the Alexandria database"}, "values": {"electron_mass_mₑ": "over 50", "electron_masses_by_direction_mₑ": {"at 14° from the normal to the bc plane": "over 50", "at 14° from b": "over 50", "normal to the ab plane": "over 50"}, "electron_density_of_states_mass_mₑ": 14, "effective_density_of_conduction_states_at_300_K_per_cm3": 1.3e+21, "distance_to_the_next_conduction_band_of_its_spin_eV": 0.04, "hole_mass_mₑ": "over 50", "hole_masses_by_direction_mₑ": {"at 10° from a": 28, "at 8° from the normal to the ac plane": "over 50", "at 6° from the normal to the ab plane": "over 50"}, "hole_density_of_states_mass_mₑ": 11, "effective_density_of_valence_states_at_300_K_per_cm3": 9.6e+20, "distance_to_the_next_valence_band_of_its_spin_eV": 0.56}, "ground_state": {"method": "r²SCAN+U+rVV10", "program": "dft", "energy_above_hull_meV_per_atom": 84, "magnetic_order": "antiferromagnetic"}, "notes_on_the_results": {"notes": ["Electrons: 55 mₑ at 14° from the normal to the bc plane, 60 at 14° from b and 950 normal to the ab plane, with a harmonic mean of 84. Their density-of-states mass, with all bands and valleys, is 14.1 mₑ. At the edge's own wavevector, the next band of its spin lies 0.05 eV higher. Among the states within 0.1 eV of the edge, that vertical distance falls to about 0.04 eV.", "Holes: 28.5 mₑ at 10° from a, 81 at 8° from the normal to the ac plane and 190 at 6° from the normal to the ab plane, with a harmonic mean of 57. Their density-of-states mass, with all bands and valleys, is 11.3 mₑ. At the edge's own wavevector, the next band of its spin lies 0.63 eV lower. Among the states within 0.1 eV of the edge, that vertical distance falls to about 0.56 eV.", "The magnetic cell is twice as large as the crystal's primitive cell. That folds the bands, so the next band can be the same one, brought from another wavevector.", "The remaining notes are on the crystal's structure and ground state.", "The crystal's relaxation moved far from the starting structure.", "The crystal's relaxation began in space group P-3 with 12 atoms in the primitive cell, and didn't keep that symmetry."], "on_the_method": {"known_error": "We have no test on magnets or on bands as narrow as its electrons' and holes', whose masses depend strongly on the functional and the U, and whose real carriers often hop as small polarons."}}, "run_times": {"this_property": ["r²SCAN+U+rVV10 single point with band energies, 4 runs (24 atoms, 60 k-points, spin-polarised): from 54 s (bands at 28 k-points) to 23 min (bands at 320 k-points) on 16 vCPUs (Intel Xeon), summing to 34 min.", "BoltzTraP2, band interpolation and Boltzmann transport (24 atoms, 12 bands, 36 irreducible k-points): 6 s on 4 vCPUs (Intel Xeon).", "Together these used 9.0 vCPU-hours."]}}